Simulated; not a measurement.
{"formula": "Co3Rh2Pt2", "space_group": "C2/m", "property": "electric field gradients and quadrupole couplings", "method": {"name": "r²SCAN", "program": "dft", "known_error": "These runs use the DFT code's usual PAW data, as the ground state did."}, "notes": ["The gradients are for atoms at rest. Vzz is the tensor's principal value of largest size. A coupling is the size of eQVzz/h, for the isotope's tabulated quadrupole moment Q (Stone, IAEA, INDC(NDS)-0833, 2021). A site's number counts its element's sites in the structure's order.", "Spin–orbit coupling is left out, which can move the gradients at and beside Pt. In our tests it moved some heavy elements' by next to nothing, and Bi's in Bi₂Se₃ by over half.", "We haven't compared a gradient at Pt with measurement, so the known error doesn't cover it.", "The gradients are those of the magnetic state, whose order, uneven filling of the orbitals or slight distortion can give a site a gradient or an asymmetry that the structure's symmetry forbids. Where it makes a site's atoms differ, the largest is given. An NQR line leaves out the hyperfine field of that order, which would split it.", "The remaining notes are on the crystal's structure and ground state.", "r²SCAN puts the magnetic metals Cr, Fe and Co too low in energy beside many of their compounds, so one that has been made can seem unstable, most of all where that element is among its competing phases.", "The magnetic orders were compared without spin–orbit coupling, which is strong on Rh, and can change which is lowest.", "r²SCAN can give a metal moments that are too large, or that the real one lacks, and can choose the wrong order."], "caution": "Some of these results are doubtful; see the notes after them.", "values": {"sites": {"Co1": {"Vzz_1e21_V_per_m2": 5.17, "asymmetry": 0.27, "isotope": "59Co", "quadrupole_coupling_size_MHz": 52.5, "highest_NQR_line_MHz": 11.2}, "Co2": {"Vzz_1e21_V_per_m2": 2.29, "asymmetry": 0.64, "isotope": "59Co", "quadrupole_coupling_size_MHz": 23.3, "highest_NQR_line_MHz": 4.77}, "Rh": {"Vzz_1e21_V_per_m2": 1.25, "asymmetry": 0.71}, "Pt": {"Vzz_1e21_V_per_m2": 1.62, "asymmetry": 0.47, "Vzz_axis": "at 18° to its shortest bond (to Co)"}}}, "structure": {"cell": {"a": 8.418, "b": 3.765, "c": 5.879, "beta": 97.54}, "sites": [["Co", "2a", 0, 0, 0], ["Co", "4i", 0.284, 0, 0.8624], ["Rh", "4i", 0.1454, 0, 0.4194], ["Pt", "4i", 0.4282, 0, 0.269]], "relaxed_in": "r²SCAN", "starting_structure": "a calculated one from the Alexandria database"}, "ground_state": {"method": "r²SCAN", "program": "dft", "energy_above_hull_meV_per_atom": 38, "magnetic_order": "ferromagnetic"}, "notes_on_the_results": {"notes": ["By Löwdin's projections in the DFT code, Pt's d orbitals hold 8.99 electrons, and dxy + dx²−y² − (dxz + dyz)/2 − dz² is −0.01, with z along the axis of Vzz. These counts move charge from anions to cations, so they compare only between sites with like neighbours, and to about 0.03 electron. A positive imbalance makes Vzz more positive, but uneven p orbitals, which aren't counted, often outweigh it.", "The gradient at Pt is what is left of large parts that cancel.", "At Co1, Co2 and Rh, a coarser mesh of k-points may change the gradient by up to a quarter, or by 0.04 × 10²¹ V/m² where it is small."]}, "run_times": {"this_property": ["r²SCAN single point with electric field gradients (7 atoms, 4,608 k-points, spin-polarised): 5.5 min on 16 vCPUs (Intel Xeon).", "r²SCAN single point with electric field gradients on a coarser k-mesh as a check (7 atoms, 2,160 k-points, spin-polarised): 84 s on 16 vCPUs (Intel Xeon).", "r²SCAN single point (7 atoms, 980 k-points, spin-polarised): 68 s on 16 vCPUs (AMD EPYC).", "Together these used 2.1 vCPU-hours."]}}